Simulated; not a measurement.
{"formula": "YAsO4", "space_group": "P2_1/c", "property": "relaxed structure and formation energy", "method": {"name": "r²SCAN", "program": "dft", "known_error": "On oxides and halides in our tests, it missed measured formation enthalpies by 0.07 eV per atom and volumes by 1% on average. Its competing phases and elements may have used any of our builds. Put on one zero, their energies agreed within 0.13 meV per atom in nine of ten, but about one magnetic run in fifty ended in another state."}, "notes": ["A learned potential took the relaxation's first steps, and DFT finished it. No distortion of lower symmetry was looked for, except any that an order of spins or orbitals brings, so the crystal may be unstable against one.", "The hull is built from a list of measured and predicted phases of these elements, in the same method. Most of those were relaxed by a learned potential and then loosely by DFT, which in a few left the potential's cell as it was.", "In our tests the cohesive energies of 22 transition metals missed by 0.4 eV per atom on average, and a compound carries its elements' errors in proportion.", "A label such as O1 counts that element's sites, in the structure's order.", "The formation energy is relative to hcp Y (ferromagnetic in r²SCAN, unlike the real metal; the moments lower that metal by about 40 meV per Y atom), black As (not its usual form) and O₂ molecules.", "The gap in r²SCAN is typically 20 to 30% too narrow, by our tests."], "values": {"formation_energy_eV_per_atom": -2.567, "energy_above_hull_meV_per_atom": 54, "cohesive_energy_eV_per_atom": 5.63, "band_gap_eV": 4.92, "gap_is_direct": false, "least_direct_gap_eV": 4.95, "density_g_per_cm3": 5.1, "volume_Å3_per_atom": 12.36, "magnetic_order": "none", "dimensions_of_bonding": 3, "is_polar": false, "nearest_neighbours_Å": {"As–O": 1.69, "Y–O": 2.32}, "neighbours": {"Y": "8 O at 2.32 to 2.49 Å [1 more O at 3.08 Å]", "As": "4 O at 1.69 Å [AsO₄ tetrahedron, angles 97 to 119°]", "O1": "1 As at 1.69 Å and 2 Y at 2.37 and 2.46 Å", "O2": "1 As at 1.69 Å and 2 Y at 2.43 and 2.49 Å", "O3": "1 As at 1.69 Å and 2 Y at 2.32 and 2.41 Å", "O4": "1 As at 1.69 Å and 2 Y at 2.37 and 2.42 Å"}, "shortest_distances_of_other_pairs_Å": {"Y–Y": 3.99}, "lowest_mixture_of_other_formulas": [{"formula": "YAs3O9", "space_group": "Cc", "share_of_atoms": 0.542, "formation_energy_eV_per_atom": -1.815, "structure_is_by_analogy": true}, {"formula": "Y3AsO7", "space_group": "Cmcm", "share_of_atoms": 0.458, "formation_energy_eV_per_atom": -3.157, "structure_is_by_analogy": true}], "energy_above_that_mixture_meV_per_atom": -137}, "measured": ["Measured on YAsO4 (chernovite, I41/amd): density 4.866 g/cm³ (single crystal, calculated from X-ray cell).", "Measured on YAsO4 (I41/amd): volume 12.40 Å³/atom (diffraction)."], "structure": {"cell": {"a": 6.625, "b": 6.94, "c": 8.077, "beta": 126.98}, "sites": [["Y", "4e", 0.1926, 0.1451, 0.2779], ["As", "4e", 0.3113, 0.6592, 0.199], ["O", "4e", 0.1138, 0.6501, 0.6017], ["O", "4e", 0.1611, 0.0067, 0.7416], ["O", "4e", 0.3561, 0.602, 0.0197], ["O", "4e", 0.3848, 0.2107, 0.1072]], "relaxed_in": "r²SCAN", "before_relaxation": {"source": "a guess, made by putting other elements into another crystal's structure, and relaxing or resizing it with learned potentials", "space_group": "P2_1/c", "cell": {"a": 6.64, "b": 6.943, "c": 8.068, "beta": 126.87}, "sites": [["Y", "4e", 0.194, 0.1447, 0.2778], ["As", "4e", 0.3103, 0.6583, 0.1988], ["O", "4e", 0.1131, 0.6509, 0.6014], ["O", "4e", 0.1594, 0.0084, 0.7399], ["O", "4e", 0.3561, 0.6011, 0.0198], ["O", "4e", 0.3869, 0.2095, 0.1073]]}}, "notes_on_the_results": {"notes": ["Through its 8 O, Y shares edges with 2 Y and 1 As, and corners with 4 Y and 6 As. Through its 4 O, As shares an edge with 1 Y, and corners with 6 Y.", "The crystal lies 54 meV per atom above another structure of this formula, one from the Materials Project in space group I4_1/amd. That structure has a formation energy of −2.621 eV per atom and 13.1 Å³ per atom, and is listed with 12 atoms in its primitive cell. On its own mesh of k-points, that structure's gap is 4.9 eV in r²SCAN. The Materials Project or the COD lists a sample in that space group.", "The relaxed crystal is itself among the listed phases, one built by analogy with a form of LaAsO₄.", "No moments survive from a start with parallel spins.", "The band gap is indirect, from a point near k = (0.34, 0, 0.24) to Γ. The least direct gap lies at Γ. Here k is in the reciprocal axes of the conventional cell."]}, "run_times": {"relaxation_and_ground_state": ["The learned potential PET-MAD, first guess at the structure, which DFT may not use (24 atoms): 11 s on 4 vCPUs (Intel Xeon).", "r²SCAN single point (24 atoms, 36 k-points, spin-polarised): 22 s on 4 vCPUs (AMD EPYC).", "r²SCAN single point (24 atoms, 144 k-points): 13 s on 16 vCPUs (AMD EPYC).", "r²SCAN relaxation (24 atoms, 36 k-points, 4 steps): 5 s on 16 vCPUs (AMD EPYC).", "r²SCAN single point with band energies (24 atoms, 36 k-points, bands at 99 k-points): 11 s on 16 vCPUs (AMD EPYC).", "r²SCAN single point with band energies (24 atoms, 36 k-points, bands at 16 k-points): 17 s on 4 vCPUs (AMD EPYC).", "Together these used 11 vCPU-minutes."]}}